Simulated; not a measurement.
{"film": "amorphous In–Ga–Zn oxide (In:Ga:Zn = 3:1:2)", "defect": "one H in an oxygen vacancy", "method": "Plane-wave PAW DFT in VASP 6.6.1, with the potentials In_d, Ga_d_GW, Zn, O and H, at 450 eV, in a periodic amorphous cell of about 72 metal atoms, made self-consistent at the one k-point (¼, ¼, ¼). Each run begins with a rough one in PBEsol, which in a charged cell gives a BRMIX warning, as it starts from neutral atoms. Every run is a single point at a structure that r²SCAN relaxed in our DFT code, in a cell that a learned potential had quenched. A defect's structure is a minimum from a search about one site. It needn't be the lowest there, nor its charge the stable one. The cell has one defect for about 100 O, and a uniform background cancels any charge. Its O are matched to the perfect film's by the least movement, which also names any vacant site, and a distance from the defect is from the nearest of that site and its H. r²SCAN and LAK are meta-GGAs, and HSE06 is a screened hybrid. A shift is a core electron's binding energy, as XPS sees it, less its element's mean in the perfect cell. An initial-state shift has no hole, and is that of the depth of r²SCAN's 1s level, for the metals too. A shift with the hole comes from the cost in total energy of taking an electron from one atom's O 1s, In 3d, Ga 2p or Zn 2p shell and out of the cell, while the valence electrons relax, without spin, and the atoms and the other core electrons are held. That cost less the 1s level's depth is set against its mean over eight O, or two atoms of that metal, drawn at random from the perfect cell, and the difference is added to the initial-state shift. A defect's cell is aligned with the perfect one on the levels of the half of the atoms that lie furthest from the defect. The atoms described are any hydroxyl's O, the nearest metal to any H on metal and, where electrons are trapped, the nearby metal or pair of metals whose spheres gain most s electrons in r²SCAN. Beside an H, those must also match the metals that hold the electrons in our DFT code. If that leaves no O or no metal, the most changed one is added, which is that within 4 Å whose 1s level the defect moves most, up or down. In, Ga and Zn count as bonded to O within 2.65, 2.35 and 2.5 Å, and to H within 2.45, 2.2 and 2.25, and H to O within 1.3.", "film's_making": "The film is modelled by 7 cubic, periodic and stoichiometric cells of 168 atoms, with no surface and no hydrogen of their own. A learned potential cooled each from a melt, at 10 K/ps from 1,900 to 700 K, at no pressure. 1 more of this film's cells was dropped for beginning to crystallise. r²SCAN relaxed the cells to zero pressure, though a cube keeps a shear stress of about 1 GPa, and aged them: it put a vacancy (neutral, and +2) or a proton at each O, or a hydride beside each metal atom, relaxed, undid that and relaxed again, and kept any form that was over 0.04 eV lower with no O–O or metal–metal bond. A wider search can still find lower ones. A sputtered or ALD film isn't made so, and its structure may differ.", "known_errors": "An initial-state shift can have the wrong sign beside a defect: in our first 450 or so defects, r²SCAN's hole added 0.4 to 1.0 eV at a hydroxyl, and took 0.3 to 1.0 eV from a metal with trapped electrons, 0.2 ± 0.1 from a hydride's metal and 0.1 ± 0.2 from an O beside a vacancy. Beside a charged defect that was alone, with no free carriers, the shifts would be roughly 0.2 eV higher for each positive charge and lower for each negative one, which can be 100% of them, and that isn't added. The few drawn atoms leave the zero of the shifts with a hole unsure by about 0.04 eV, or 8% of a shift of 0.5 eV. In five defects' cells, a cutoff of 600 eV or four k-points moved r²SCAN's shifts by at most 0.01 eV, or 2% of their mean size. Between gases, such shifts were within about 5% of those of PySCF with all electrons, though each metal had only two or three gases. No larger cell was tried, and no second code has repeated a film.", "lab_check": "Against hydroxyls' measured O 1s shifts in eight crystalline hydroxides and oxyhydroxides, r²SCAN's were 14% (0.16 eV) off on average, mostly too small, which passes our bar of 25%. LAK's and HSE06's were 12% off. In amorphous InGaZnO₄, ZnGa₂O₄ and ZnAl₂O₄, seven separations of O 1s from a metal's line, less the same in that metal's own oxide, were 92% (0.23 eV) off in r²SCAN, which misses that bar, though the sources themselves scatter by 0.1 to 0.3 eV. The shifts of metal–metal bonds in GaSe and InSe had the right sign and were 33% too small, but are too few for a test. No shift at a vacancy or a hydride was checked.", "series": "XPS shifts: single H atoms in oxygen vacancies in amorphous In–Ga–Zn oxide (In:Ga:Zn = 3:1:2)", "cell": {"name": "cell 5, site 82, from a later search", "atoms_with_no_defect": "In36 Ga12 Zn24 O96", "side_Å": 13.01, "film's_density_g/cm³": 6.19}, "charge": "−1", "hydrogen_is": "H on metal", "metals_about_the_vacant_site_in_the_perfect_film": "In3", "atoms_within_4_Å_of_the_defect_or_described_below,_by_their_numbers_in_this_cell,_xyz_in_Å": "the vacant site: -1.00 1.87 -0.31; H 167: 0.00 0.00 0.00; In 13: -2.31 1.65 -1.52; In 1: 0.99 0.67 -1.35; In 25: -0.04 3.18 0.97; In 0: 1.87 0.71 1.63; Ga 42: -1.88 -1.82 -0.02; O 125: 1.63 2.22 0.12; O 144: 2.66 -0.30 -0.22; O 133: -0.57 0.91 -2.80; O 118: -1.88 -1.03 1.68; O 129: -0.27 -2.71 0.10; O 93: -0.10 1.56 2.32; O 121: -2.26 -1.15 -1.70; O 134: 1.18 -1.51 -2.40; O 112: 0.18 4.86 -0.34; In 35: 1.01 -2.65 1.66; Zn 50: -0.83 -1.04 -3.04; O 158: 1.74 -1.05 2.69; O 124: 1.20 3.18 -2.57; Ga 39: 2.53 -2.00 -1.14; O 109: -2.27 3.23 -3.20; O 81: -1.48 4.45 1.96; In 30: -1.86 0.52 3.03; O 86: -4.51 1.11 -0.59; Zn 54: -4.53 2.24 0.88; O 127: -3.46 1.76 2.55; In 23: -1.68 5.57 0.20; O 95: 2.73 0.87 -2.72", "about_this_form": ["This form is a minimum in r²SCAN, but not in HSE06. Relaxing it in HSE06 in our DFT code led to another structure, with a move of 0.6 Å and a formation energy about 0.1 eV lower. All values here, HSE06's included, are at r²SCAN's structure.", "A wider search in r²SCAN has since found a lower form at this site and charge.", "In r²SCAN this form's highest filled level lies over the conduction edge or within 0.3 eV of it, so in a larger cell the band may take its electrons.", "Its H is bonded as at charge +1, and metals nearby trap the two further electrons. Except in Ga-rich films with no In, such forms nearly always lie over their site's form at +1 in HSE06, even with the Fermi level at the conduction edge."], "atoms": [{"line": "O 1s of atom 86", "is": "the most changed O within 4 Å", "neighbours_(and_how_many_O_each_metal_has)": "Zn at 1.86 Å (4 O), Zn at 1.95 Å (4 O), Zn at 1.99 Å (4 O), In at 2.45 Å (4 O)", "from_the_defect_Å": 3.61, "in_the_perfect_film": "Zn at 1.87 Å (4 O), Zn at 2.03 Å (4 O), Zn at 2.04 Å (4 O), In at 2.25 Å (6 O)", "moved_from_there_Å": 0.17, "initial-state_shift_in_r²SCAN_eV": -0.09, "of_which_the_change_from_the_perfect_film_eV": -0.44, "shift_with_the_hole_eV": {"r²SCAN": -0.41, "LAK": -0.46, "HSE06": -0.52}}, {"line": "In 3d of atom 1", "is": "the nearest metal to an H on metal", "neighbours": "O at 2.14, 2.23, 2.24, 2.24 and 2.42 Å; H at 1.81 Å; nearest metal Zn at 3.01 Å", "from_the_defect_Å": 1.8, "in_the_perfect_film": "O at 2.14, 2.14, 2.15, 2.17, 2.29 and 2.37 Å; nearest metal Ga at 3.03 Å", "moved_from_there_Å": 0.52, "initial-state_shift_in_r²SCAN_eV": 0.04, "of_which_the_change_from_the_perfect_film_eV": 0.13, "shift_with_the_hole_eV": {"r²SCAN": -0.11, "LAK": -0.11, "HSE06": -0.2}}, {"line": "In 3d of atom 13", "is": "a metal with a share of the trapped electrons", "neighbours": "O at 2.28, 2.30, 2.30 and 2.45 Å; nearest metal Zn at 3.21 Å", "from_the_defect_Å": 1.8, "in_the_perfect_film": "O at 2.07, 2.19, 2.22, 2.23, 2.25 and 2.25 Å; nearest metal Zn at 3.05 Å", "moved_from_there_Å": 0.43, "s_electrons_gained_in_r²SCAN": 0.24, "initial-state_shift_in_r²SCAN_eV": 0.09, "of_which_the_change_from_the_perfect_film_eV": 0.36, "shift_with_the_hole_eV": {"r²SCAN": -0.79, "LAK": -0.74, "HSE06": -0.92}}], "other_atoms_within_4_Å": {"columns": "the atom (and its neighbours), its distance from the defect in Å, its initial-state shift in r²SCAN, and the change in that from the perfect film, in eV", "rows": ["In 25 (5 O, was 6 O) 2.06 -0.13 0.53", "In 0 (6 O) 2.58 0.20 0.23", "Ga 42 (4 O) 2.62 -0.23 0.01", "O 125 (In3Zn) 2.69 -0.10 0.17", "O 144 (In3Ga) 2.69 -0.36 -0.16", "O 133 (In3Zn) 2.71 -0.14 0.09", "O 118 (InGaZn) 2.72 -0.36 -0.28", "O 129 (InGaZn) 2.73 -0.23 0.11", "O 93 (In3Zn) 2.80 0.03 0.11", "O 121 (InGaZn) 3.06 -0.07 -0.09", "O 134 (In2GaZn) 3.07 0.01 -0.02", "O 112 (In3Zn) 3.22 -0.02 0.07", "In 35 (4 O, was 5 O) 3.29 0.17 0.25", "Zn 50 (4 O) 3.32 0.48 0.12", "O 158 (In2Ga) 3.37 0.21 0.27", "O 124 (InGaZn, was In2GaZn) 3.42 0.13 -0.39", "Ga 39 (4 O) 3.42 0.10 0.15", "O 109 (In2GaZn, was InGaZn) 3.44 -0.21 0.13", "O 81 (In2Zn2) 3.47 0.06 -0.01", "In 30 (5 O) 3.59 -0.09 -0.08", "Zn 54 (4 O) 3.74 0.05 -0.16", "O 127 (In2Zn2) 3.78 -0.10 -0.07", "In 23 (4 O) 3.80 0.12 0.04", "O 95 (In3Ga) 3.96 0.42 -0.03"]}, "initial-state_shifts_in_r²SCAN_of_the_cell's_95_O": {"mean_change_from_the_perfect_film_of_the_16_within_4_Å_eV": -0.03, "greatest_eV": {"here": 0.75, "at_the_same_sites_in_the_perfect_film": 0.76}, "number_over_+0.8_eV": {"here": 0, "at_the_same_sites_in_the_perfect_film": 0}}, "rough_addition_to_the_shifts_beside_the_defect_if_it_were_alone,_with_no_background_or_free_carriers,_as_a_point_charge_in_the_film's_calculated_static_permittivity_eV": -0.19, "mean_seconds_for_one_hole_on_16_vCPUs,_with_the_last_two_starting_from_r²SCAN's_orbitals": {"the start in PBEsol": 216, "r²SCAN": 381, "LAK": 503, "HSE06": 2314}, "run_times": ["r²SCAN ground state, with core levels and field gradients, in VASP, 2 runs (168 atoms): 573 to 627 s each on 16 vCPUs (AMD EPYC).", "single points with a core hole in r²SCAN, then LAK, then HSE06, in VASP, 3 runs (168 atoms): 2,601 to 3,949 s each on 16 vCPUs (AMD EPYC, Intel Xeon).", "LAK ground state, with core levels and field gradients, in VASP (168 atoms): 585 s on 16 vCPUs (Intel Xeon).", "HSE06 ground state, with core levels and field gradients, in VASP (168 atoms): 3,284 s on 16 vCPUs (AMD EPYC)."]}